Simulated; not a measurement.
{"formula": "Cs2Ac2HfS6", "space_group": "C2/m", "property": "electric field gradients and quadrupole couplings", "method": {"name": "r²SCAN+rVV10", "program": "dft", "known_error": "In our tests on 74 crystals, 83 quadrupole couplings of various elements lay typically 10% from the measured ones, and within 25% four times in five, though small ones can be far off."}, "notes": ["The gradients are for atoms at rest. Vzz is the tensor's principal value of largest size. A coupling is the size of eQVzz/h, for the isotope's tabulated quadrupole moment Q (Stone, IAEA, INDC(NDS)-0833, 2021). A site's number counts its element's sites in the structure's order.", "Spin–orbit coupling is left out, which can move the gradients at and beside Hf. In our tests it moved some heavy elements' by next to nothing, and Bi's in Bi₂Se₃ by over half.", "We haven't compared a gradient at Ac with measurement, so the known error doesn't cover it.", "The remaining notes are on the crystal's structure and ground state.", "The gap in r²SCAN+rVV10 is typically 20 to 30% too narrow, by our tests."], "structure": {"cell": {"a": 7.339, "b": 12.474, "c": 8.485, "beta": 106.99}, "sites": [["Cs", "4g", 0, 0.1724, 0], ["Ac", "4h", 0, 0.3344, 0.5], ["Hf", "2c", 0, 0, 0.5], ["S", "4i", 0.2266, 0, 0.318], ["S", "8j", 0.2092, 0.1477, 0.6818]], "relaxed_in": "r²SCAN+rVV10", "starting_structure": "a calculated one from the Alexandria database"}, "values": {"sites": {"Cs": {"Vzz_1e21_V_per_m2": -10.9, "asymmetry": 0.22, "isotope": "133Cs", "quadrupole_coupling_size_MHz": 0.904, "highest_NQR_line_MHz": 0.193}, "Ac": {"Vzz_1e21_V_per_m2": 19.7, "asymmetry": 0.14}, "Hf": {"Vzz_1e21_V_per_m2": -2.62, "asymmetry": 0.14, "isotope": "177Hf", "quadrupole_coupling_size_MHz": 213, "highest_NQR_line_MHz": 45.7}, "S1": {"Vzz_1e21_V_per_m2": 2.09, "asymmetry": 0.21, "Vzz_axis": "towards a neighbouring Hf", "isotope": "33S", "quadrupole_coupling_size_MHz": 3.51, "highest_NQR_line_MHz": 1.77}, "S2": {"Vzz_1e21_V_per_m2": 2.56, "asymmetry": 0.14, "Vzz_axis": "towards a neighbouring Hf", "isotope": "33S", "quadrupole_coupling_size_MHz": 4.29, "highest_NQR_line_MHz": 2.15}}}, "ground_state": {"method": "r²SCAN+rVV10", "program": "dft", "energy_above_hull_meV_per_atom": 80, "magnetic_order": "none"}, "notes_on_the_results": {"notes": ["By Löwdin's projections, S1's p orbital along the axis of Vzz holds 1.56 electrons, and the two across it 1.57 each on average; S2's p orbital along the axis of Vzz holds 1.54 electrons, and the two across it 1.58 each on average. These counts move charge from anions to cations, so they compare only between sites with like neighbours, and to about 0.03 electron. In our tests an imbalance of under 0.2 electron followed the gradient poorly."]}, "run_times": {"this_property": ["r²SCAN+rVV10 single point with electric field gradients (11 atoms, 100 k-points): 8 s on 16 vCPUs (AMD EPYC).", "r²SCAN+rVV10 single point (11 atoms, 100 k-points): 8 s on 16 vCPUs (AMD EPYC).", "Together these used 4.3 vCPU-minutes."]}}